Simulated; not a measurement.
{"formula": "BiTcO4F", "space_group": "C2/m", "property": "orbital make-up of the electronic states", "method": {"name": "r²SCAN, with Löwdin's projections of the states", "program": "our DFT code", "known_error": "In our tests on 61 crystals, our DFT code and VASP agreed within 0.05 eV on a centre and 1 point on a share nine times in ten, but another choice of orbitals often changes a share by 10 to 60% of itself, and typically moves a centre by 0.1 eV, or by 0.3 for an early metal's d and 0.7 for a metal's p."}, "notes": ["Our DFT code projects the states on free atoms' orbitals, made orthogonal by Löwdin's method, and our own script averages over energy, so counts and shares are approximate.", "A shell's centre is the mean energy of the middle 80% of its filled states, over all its element's atoms, and its marks are the means around their 10% and 90% points. Its count includes its share of the bonds, so a formally empty shell has one too.", "What a shell has below the lowest energy that is counted, as in the 2s bands of N, O and F, is left out, so its count can be short.", "Energies are from the valence-band top, and states are counted down to −12 eV, or −17 for Bi 6s. A shell may have gaps between its marks, so its centre is a mean and needn't be a level. Weight in a distant band can pull a mark far out, and the centre too.", "The shares of the highest filled and the lowest empty state are means over any states that are degenerate with them. Those within 0.3 eV can differ, since a flatter band nearby can outweigh that state.", "The rest of the states lies in shells that aren't named, such as most elements' outer s, or in no orbital, as between the atoms. Most metals' empty p shells aren't projected on, so their neighbours' counts and shares take in part of that weight.", "These states are calculated without spin–orbit coupling, which would split Bi 6p.", "The remaining notes are on the crystal's structure and ground state.", "r²SCAN can choose the wrong magnetic order, or give one to a crystal that really has none."], "caution": "The crystal's structure or ground state is in some doubt; see the notes after the results.", "structure": {"cell": {"a": 9.725, "b": 7.223, "c": 7.038, "beta": 105.2}, "sites": [["Bi", "4i", 0.2019, 0, 0.0932], ["Tc", "4i", 0.3518, 0, 0.7022], ["O", "4i", 0.2389, 0, 0.4699], ["O", "4i", 0.4672, 0, 0.2663], ["O", "8j", 0.1979, 0.323, 0.1447], ["F", "4i", 0.0176, 0, 0.8288]], "relaxed_in": "r²SCAN", "starting_structure": "a calculated one from the Alexandria database"}, "values": {"filled_shells": {"Bi 6s": {"electrons_per_atom": 1.8, "centre_eV": -9.41, "lower_mark_eV": -11.5, "upper_mark_eV": -2.7}, "Bi 6p": {"electrons_per_atom": 1.1, "centre_eV": -5.98, "lower_mark_eV": -7.4, "upper_mark_eV": -2.6}, "Tc 4d": {"electrons_per_atom": 4.4, "centre_eV": -5.96, "lower_mark_eV": -7.3, "upper_mark_eV": -1.5}, "O 2p": {"electrons_per_atom": 4.8, "centre_eV": -4.5, "lower_mark_eV": -7.0, "upper_mark_eV": -2.8}, "F 2p": {"electrons_per_atom": 5.6, "centre_eV": -4.77, "lower_mark_eV": -6.6, "upper_mark_eV": -3.6}}, "shares_within_0.3_eV_of_the_valence_band_top_percent": {"Tc 4d": 50, "O 2p": 36, "Bi 6p": 7, "Bi 6s": 2, "F 2p": 2, "the rest": 4}, "shares_within_0.3_eV_of_the_conduction_band_bottom_percent": {"Tc 4d": 53, "O 2p": 39, "Bi 6p": 5, "F 2p": 1, "the rest": 3}, "shares_of_the_highest_filled_state_percent": {"Tc 4d": 50, "O 2p": 35, "Bi 6p": 5, "F 2p": 3, "Bi 6s": 2, "the rest": 5}, "shares_of_the_lowest_empty_state_percent": {"Tc 4d": 52, "O 2p": 44, "the rest": 4}}, "ground_state": {"method": "r²SCAN", "program": "our DFT code", "energy_above_hull_meV_per_atom": 66, "magnetic_order": "antiferromagnetic"}, "notes_on_the_results": {"notes": ["The remaining notes are on the crystal's structure and ground state.", "Without a U, the gap in r²SCAN of a compound with moments on an open d shell can be several times too narrow."]}, "run_times": {"this_property": ["Our DFT code, r²SCAN single point with density of states (14 atoms, 5×5×5 k-mesh, 800-point k-mesh for the density of states, spin-polarised): 2.6 min on 16 vCPUs (Intel Xeon)."]}}